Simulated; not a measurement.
{"material": "amorphous SiO₂/largely crystalline HfO₂ with an oxide layer of 50% Li and 50% Nb", "family": "dipole layers between amorphous silica and largely crystalline hafnia", "design": {"dopant": "Li", "codopant": "Nb", "share": 50}, "added_cations_1e14_per_cm2": {"Li": 3.63, "Nb": 3.63}, "method": "Learned potentials made this structure. NEP89 quenched the two films, and PET-MAD relaxed them, and then, with every mass set to 25 u, melted the middle of the stack at 5000 K, held it at 3200 K for 4.5 ps, cooled it to 1400 K in 9 ps and then to 100 K, and relaxed it. r²SCAN at 500 eV (PAW, Γ point, dipole correction) then relaxed it for up to 12 steps, towards 0.12 eV/Å. Atoms tagged 0 stayed where the potentials put them, and those tagged 2 moved as one body. The undoped stacks' and crystalline oxides' values were calculated beforehand in the DFT code, with the same PAW files. A threshold shift is the vacuum step of a blank, which is the same stack with a layer of HfO₂, less this stack's.", "check_against_measurements": "This method missed its check: for six elements, differences between mean shifts were 0.32 V off, where 0.25 was allowed and predicting no change gives 0.44. That supports a large change's direction, and not its size. The other quantities are unchecked. No measured shift was compared for Li. No measured shift was compared for Nb.", "limits": "There is no silicon channel, gate metal or fixed charge, and the layer was put at the interface by hand. The potentials have no explicit long-range electrostatics. PET-MAD's energies favour large dipoles more than r²SCAN's do, so it probably exaggerates differences between layers. The slab's free faces can set its gap. The melt's height is fixed by an assumed volume for each oxide, which the added thickness mostly repeats.", "note": "This is one small glass. Its step scatters from glass to glass by 0.6 to 1.2 V, depending on the layer, so only the mean of many is a prediction. A state's shares are as the DFT code divides it among the atoms, and another division would give other shares.", "zero_of_the_shifts": "The blank only adds HfO₂ to HfO₂, which should shift nothing, yet its vacuum step lies 0.26 ± 0.05 V from that of the stack with no layer, for an unknown cause. So the zero of these shifts is unsure by about that much, and those from the blank were mostly more negative than the measured ones.", "threshold_shift_of_all_cells_V": {"mean": -0.575, "standard_error": 0.079, "cells": 125, "mean_from_the_stack_with_no_layer": -0.315}, "r2SCAN": {"vacuum_step_hafnia_less_silica_eV": -1.144, "slab_gap_eV": 2.88, "highest_filled_state_shares": {"Si": 0.05, "O": 0.94, "Hf": 0.0, "Nb": 0.0, "Li": 0.01}, "lowest_empty_state_shares": {"Si": 0.02, "O": 0.31, "Hf": 0.0, "Nb": 0.66, "Li": 0.0}, "threshold_shift_V": -0.831, "largest_force_left_eV_per_angstrom": 0.101, "dopants": {"Li": {"effective_coordination_number": 3.12, "oxygen_bond_angstrom": 1.964, "share_of_its_oxygens_on_Si": 0.33, "share_of_its_oxygens_on_Hf": 0.33}, "Nb": {"effective_coordination_number": 4.43, "oxygen_bond_angstrom": 1.894, "share_of_its_oxygens_on_Si": 0.47, "share_of_its_oxygens_on_Hf": 0.29}}, "Si_O_Si_bridges": 40, "oxygens_on_one_Si": 16, "O_O_bonds": 0}, "structure_from_the_learned_potentials": {"cell_angstrom": [10.5, 10.5, 29.0], "elements": "Si Si O O O Si O Si Si O O Si O O Si O O O O O O Si O O Si Si Si Si O O O Si O O O O Si O Si O O O O O Si O O O Si O O Si O Si O O Si O O O Si O Si O O O O O Si O Si O O O O Hf O Hf O Hf O O Hf O Hf Hf O O Hf O O O Hf O Hf O Hf O O O Hf O Hf O Hf Hf O Hf O O O O O O O O O O O O Hf O O O O Hf Hf O O Hf O O O Hf Hf Hf O Hf O O Hf O O O Nb O O O O O Li O Nb O Li O O O Li Nb Li Nb O O", "tags": "01101100010001111011011010111101100111011111110010010011101000001100010021211111222212222112121221111122111221211121212122121212122221222111221111111111111111111111", "positions_angstrom": [[5.265, 9.789, 6.428], [7.584, 5.763, 9.483], [8.082, 10.141, 17.707], [4.364, 3.748, 6.833], [8.579, 5.056, 10.633], [1.869, 0.402, 14.22], [2.082, 4.79, 7.484], [4.171, 7.804, 8.441], [0.012, 1.104, 7.155], [3.839, 9.736, 12.081], [4.382, 6.175, 8.161], [0.307, 8.926, 6.163], [2.952, 1.602, 7.638], [8.36, 3.155, 12.719], [10.433, 8.306, 11.208], [5.214, 3.871, 13.513], [5.254, 3.718, 16.225], [5.263, 8.869, 7.806], [0.387, 4.214, 11.693], [9.327, 8.198, 9.988], [6.665, 4.502, 8.954], [3.743, 8.159, 11.615], [1.771, 2.931, 9.379], [0.81, 10.486, 6.267], [0.409, 2.129, 16.169], [8.231, 9.89, 6.4], [8.321, 9.722, 12.847], [6.61, 7.477, 11.816], [2.896, 4.446, 12.36], [1.814, 0.931, 12.636], [0.596, 0.721, 8.653], [8.278, 2.094, 11.498], [7.345, 4.494, 14.866], [3.448, 6.298, 5.792], [4.139, 8.991, 5.502], [7.447, 6.481, 12.787], [3.161, 0.677, 11.737], [6.894, 2.321, 10.736], [2.056, 1.378, 8.971], [2.631, 7.312, 12.478], [9.584, 8.772, 12.558], [8.064, 10.074, 14.393], [6.757, 6.894, 10.302], [6.518, 1.938, 14.79], [9.902, 4.078, 10.444], [4.099, 1.952, 12.086], [1.498, 8.148, 5.372], [10.365, 4.466, 8.96], [6.009, 3.462, 14.875], [6.758, 9.815, 5.742], [2.825, 8.132, 7.583], [5.975, 3.334, 9.862], [8.307, 6.558, 8.253], [2.994, 7.885, 5.975], [3.844, 8.039, 10.001], [2.862, 0.686, 10.15], [4.254, 3.569, 12.251], [8.932, 0.849, 6.792], [8.634, 0.608, 11.99], [9.318, 9.075, 5.474], [3.603, 5.219, 7.053], [0.397, 2.699, 7.044], [4.455, 2.186, 7.44], [5.073, 0.924, 6.602], [4.987, 4.086, 10.889], [0.368, 6.752, 11.51], [5.297, 2.321, 8.839], [10.45, 8.149, 7.582], [1.056, 3.74, 8.153], [5.064, 7.414, 12.177], [9.045, 8.014, 8.411], [8.076, 9.159, 7.833], [2.027, 5.708, 23.568], [5.5, 7.155, 19.762], [9.023, 5.708, 23.564], [7.193, 6.079, 19.504], [1.728, 7.813, 16.385], [3.776, 6.038, 19.49], [2.042, 9.839, 19.969], [7.36, 0.735, 19.449], [9.016, 2.898, 23.624], [2.022, 0.457, 23.574], [0.274, 1.749, 23.202], [0.278, 0.496, 21.618], [7.403, 0.628, 15.981], [9.029, 9.587, 22.104], [9.028, 0.459, 23.576], [0.273, 3.222, 21.816], [3.775, 6.998, 23.2], [1.514, 9.315, 14.084], [7.244, 4.657, 18.038], [5.524, 8.148, 23.627], [8.815, 3.387, 18.121], [5.52, 0.457, 23.56], [2.16, 8.611, 18.166], [7.282, 0.49, 21.618], [2.026, 4.335, 22.097], [0.262, 9.44, 18.152], [1.962, 4.58, 19.972], [1.998, 1.891, 19.744], [5.438, 3.402, 18.202], [5.689, 9.851, 19.731], [9.02, 4.333, 22.098], [7.261, 5.744, 21.618], [0.234, 5.729, 19.571], [3.752, 0.837, 19.526], [9.312, 2.492, 16.283], [5.518, 4.338, 22.101], [2.027, 2.9, 23.625], [8.958, 4.598, 19.985], [2.025, 8.15, 23.626], [9.152, 7.112, 19.533], [3.653, 9.992, 17.981], [0.722, 1.534, 17.682], [7.279, 8.468, 21.815], [9.105, 1.905, 19.46], [5.52, 5.706, 23.579], [8.999, 9.884, 20.014], [3.763, 0.488, 21.613], [1.525, 3.29, 16.171], [5.526, 9.579, 22.097], [5.517, 2.898, 23.625], [1.815, 7.048, 19.381], [3.776, 8.464, 21.807], [7.178, 7.636, 17.985], [3.77, 1.748, 23.194], [2.083, 3.3, 18.172], [3.772, 3.212, 21.799], [5.506, 4.648, 19.926], [7.274, 6.997, 23.202], [0.278, 8.468, 21.805], [0.279, 5.745, 21.613], [7.267, 3.218, 21.806], [0.298, 0.559, 19.48], [0.278, 7.002, 23.196], [2.026, 9.586, 22.099], [3.779, 5.741, 21.616], [5.443, 8.695, 18.072], [3.891, 7.451, 17.947], [0.137, 4.428, 18.036], [7.27, 1.751, 23.196], [9.03, 8.148, 23.628], [3.776, 2.118, 17.899], [5.803, 10.053, 16.434], [1.394, 5.606, 12.625], [7.116, 2.039, 17.722], [9.975, 5.415, 13.877], [9.632, 7.349, 16.81], [5.564, 1.882, 19.703], [4.195, 8.129, 14.909], [4.024, 0.801, 16.52], [0.586, 1.079, 14.954], [8.327, 4.931, 13.368], [3.677, 4.633, 18.096], [0.32, 0.41, 11.453], [7.057, 9.007, 12.102], [9.458, 2.502, 10.455], [1.764, 5.986, 14.438], [0.261, 6.102, 15.779], [2.481, 7.818, 14.672], [4.776, 9.894, 14.674], [9.044, 8.417, 18.083], [1.083, 9.318, 10.932], [3.289, 0.58, 14.881]]}, "structure_after_r2SCAN": {"cell_angstrom": [10.5, 10.5, 29.0], "elements": "Si Si O O O Si O Si Si O O Si O O Si O O O O O O Si O O Si Si Si Si O O O Si O O O O Si O Si O O O O O Si O O O Si O O Si O Si O O Si O O O Si O Si O O O O O Si O Si O O O O Hf O Hf O Hf O O Hf O Hf Hf O O Hf O O O Hf O Hf O Hf O O O Hf O Hf O Hf Hf O Hf O O O O O O O O O O O O Hf O O O O Hf Hf O O Hf O O O Hf Hf Hf O Hf O O Hf O O O Nb O O O O O Li O Nb O Li O O O Li Nb Li Nb O O", "tags": "01101100010001111011011010111101100111011111110010010011101000001100010021211111222212222112121221111122111221211121212122121212122221222111221111111111111111111111", "positions_angstrom": [[5.265, 9.789, 6.428], [7.568, 5.77, 9.478], [7.968, 10.181, 17.645], [4.364, 3.748, 6.833], [8.561, 5.069, 10.633], [1.761, 0.42, 14.161], [2.082, 4.79, 7.484], [4.171, 7.804, 8.441], [0.012, 1.104, 7.155], [3.799, 9.756, 12.086], [4.382, 6.175, 8.161], [0.307, 8.926, 6.163], [2.952, 1.602, 7.638], [8.335, 3.158, 12.704], [10.391, 8.322, 11.208], [5.174, 3.942, 13.468], [5.149, 3.78, 16.172], [5.263, 8.869, 7.806], [0.348, 4.217, 11.699], [9.293, 8.209, 9.986], [6.665, 4.502, 8.954], [3.717, 8.18, 11.608], [1.777, 2.932, 9.374], [0.81, 10.486, 6.267], [0.276, 2.13, 16.107], [8.231, 9.89, 6.4], [8.278, 9.722, 12.823], [6.578, 7.486, 11.792], [2.858, 4.474, 12.304], [1.75, 0.959, 12.581], [0.596, 0.721, 8.653], [8.262, 2.093, 11.488], [7.3, 4.503, 14.838], [3.448, 6.298, 5.792], [4.139, 8.991, 5.502], [7.403, 6.49, 12.767], [3.13, 0.702, 11.734], [6.878, 2.32, 10.729], [2.056, 1.378, 8.971], [2.592, 7.347, 12.454], [9.526, 8.742, 12.56], [7.977, 10.091, 14.358], [6.72, 6.895, 10.28], [6.409, 1.976, 14.751], [9.879, 4.084, 10.439], [4.054, 1.982, 12.096], [1.498, 8.148, 5.372], [10.365, 4.466, 8.96], [5.936, 3.513, 14.839], [6.758, 9.815, 5.742], [2.825, 8.132, 7.583], [5.97, 3.338, 9.856], [8.307, 6.558, 8.253], [2.994, 7.885, 5.975], [3.828, 8.063, 9.992], [2.869, 0.69, 10.142], [4.216, 3.599, 12.219], [8.932, 0.849, 6.792], [8.625, 0.603, 11.966], [9.318, 9.075, 5.474], [3.603, 5.219, 7.053], [0.397, 2.699, 7.044], [4.455, 2.186, 7.44], [5.073, 0.924, 6.602], [4.961, 4.092, 10.858], [0.344, 6.764, 11.481], [5.297, 2.321, 8.839], [10.45, 8.149, 7.582], [1.056, 3.74, 8.153], [5.034, 7.436, 12.174], [9.045, 8.014, 8.411], [8.076, 9.159, 7.833], [1.879, 5.738, 23.504], [5.345, 7.179, 19.692], [8.874, 5.738, 23.501], [7.046, 6.111, 19.446], [1.594, 7.829, 16.321], [3.621, 6.056, 19.429], [1.904, 9.864, 19.902], [7.221, 0.756, 19.39], [8.867, 2.929, 23.56], [1.873, 0.488, 23.51], [0.125, 1.78, 23.138], [0.129, 0.526, 21.555], [7.29, 0.665, 15.933], [8.881, 9.617, 22.041], [8.879, 0.489, 23.512], [0.124, 3.252, 21.752], [3.626, 7.028, 23.136], [1.411, 9.334, 14.022], [7.11, 4.698, 17.982], [5.376, 8.178, 23.564], [8.675, 3.42, 18.059], [5.372, 0.488, 23.497], [2.014, 8.628, 18.106], [7.134, 0.521, 21.554], [1.877, 4.366, 22.033], [0.118, 9.448, 18.107], [1.809, 4.598, 19.902], [1.851, 1.918, 19.679], [5.302, 3.429, 18.145], [5.547, 9.872, 19.663], [8.872, 4.363, 22.035], [7.112, 5.774, 21.554], [0.087, 5.749, 19.51], [3.609, 0.857, 19.46], [9.18, 2.477, 16.238], [5.369, 4.368, 22.037], [1.879, 2.93, 23.561], [8.813, 4.615, 19.918], [1.876, 8.18, 23.562], [9.02, 7.135, 19.47], [3.511, 10.007, 17.918], [0.611, 1.514, 17.604], [7.131, 8.498, 21.752], [8.976, 1.92, 19.378], [5.372, 5.736, 23.515], [8.849, 9.904, 19.953], [3.614, 0.519, 21.549], [1.374, 3.31, 16.113], [5.377, 9.609, 22.033], [5.369, 2.928, 23.561], [1.662, 7.064, 19.313], [3.627, 8.494, 21.744], [7.036, 7.67, 17.942], [3.621, 1.779, 23.13], [1.945, 3.319, 18.104], [3.623, 3.242, 21.736], [5.363, 4.679, 19.864], [7.126, 7.027, 23.138], [0.129, 8.498, 21.742], [0.131, 5.775, 21.549], [7.119, 3.248, 21.742], [0.155, 0.581, 19.414], [0.129, 7.032, 23.132], [1.878, 9.616, 22.035], [3.63, 5.771, 21.552], [5.287, 8.709, 18.01], [3.742, 7.467, 17.894], [-0.011, 4.459, 17.965], [7.122, 1.782, 23.132], [8.881, 8.178, 23.564], [3.643, 2.141, 17.837], [5.684, 10.111, 16.381], [1.354, 5.626, 12.603], [6.978, 2.073, 17.674], [9.934, 5.445, 13.857], [9.489, 7.377, 16.738], [5.422, 1.906, 19.648], [4.102, 8.171, 14.925], [3.906, 0.821, 16.478], [0.47, 1.103, 14.875], [8.294, 4.943, 13.347], [3.531, 4.655, 18.039], [0.27, 0.469, 11.359], [7.026, 9.022, 12.044], [9.438, 2.508, 10.441], [1.734, 6.003, 14.41], [0.182, 6.142, 15.757], [2.404, 7.853, 14.635], [4.684, 9.931, 14.634], [8.904, 8.439, 18.014], [1.021, 9.351, 10.924], [3.178, 0.596, 14.833]]}, "run_times": ["melt and quench of 2 cells with the learned potential PET-MAD, 64 runs (164 atoms): 2,127 to 5,883 s each on 4 vCPUs (AMD EPYC, Intel Xeon).", "r²SCAN relaxation, 125 runs (164 atoms): 100 to 627 s each on 16 vCPUs (AMD EPYC, Intel Xeon).", "HSE06 single point, 4 runs (164 atoms): 667 to 823 s each on 16 vCPUs (AMD EPYC, Intel Xeon)."]}